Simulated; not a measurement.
{"property": "capture of carriers at a defect's level", "host": "α-Al₂O₃", "formula": "Al2O3", "space_group": "R-3c", "defect": "F on a site of O next to Ga on a site of Al", "symbol": "F_O–Ga_Al", "level": "(+1/0)", "method": "Every value is calculated by DFT, and not measured, in our plane-wave PAW DFT code. Each is under its method's name: the screened hybrid HSE06; DD-r²SCAN, which is r²SCAN with a share of 1/ε∞ = 0.322 of unscreened exact exchange; the middle-range hybrid HISS; or plain r²SCAN, whose gap is too narrow. The cell has 190 sites, on r²SCAN's lattice, with one mean-value k-point and smooth cutoffs centred on 510 eV (HSE06 and HISS) and 570 eV (DD-r²SCAN and r²SCAN). Each charge's start came from a search of many sites, shapes and spins in r²SCAN and HSE06, on an earlier build. HSE06 relaxed those starts. To find two states that a downhill path joins, one charge's structure is then given the other charge and relaxed. Each method relaxed both states at those spins, and followed each along the line through the minima, with closed shells kept unpolarised. Lower electronic states were searched for at both minima's structures, and not at the other points. The points take a looser SCF tolerance than the default, which moved a test's energy by under 0.2 meV. Where the carrier leaves its orbital on the defect, the difference of the two curves is extended as a straight line. Levels have Kumagai and Oba's correction (Phys. Rev. B 89, 195205), and count from that method's own band edges. The ions beyond the cell are added, as a second vibration that a point charge displaces, to the relaxation energies, Huang–Rhys factors, light, barriers and cross-sections. Cross-sections follow Alkauskas, Yan and Van de Walle (Phys. Rev. B 90, 075202), on each method's anharmonic curves. All take HSE06's electron–phonon coupling with the bands within 26 meV of the edge, uncorrected for the cell's charge, and a point charge's Sommerfeld factor at HSE06's harmonic mean mass. That analysis is by our own code. There is no spin–orbit coupling, dispersion term, vibrational entropy or narrowing of the gap by vibrations.", "lab_check": {"result": "This kind missed most of the marks that were set before it was compared with measurements. Only its levels passed. The figures are HSE06's, mostly for Si, Ge and GaN, and no gate oxide or silicon nitride was checked.", "levels": "Passed in HSE06 and DD-r²SCAN, and missed in the other two. 55 of 57 were found, and missed by 0.13 eV on average (10% of the gap), and by up to 0.67. DD-r²SCAN's missed by 0.13, HISS's by 0.18 and r²SCAN's by 0.28. Differences within a host missed by 0.14 eV, which is 90% of their mean size, though those over 0.2 eV had the right sign in 93% of pairs. The only three in oxides (Ga₂O₃ and ZnO) were all about 0.4 eV too shallow (34 to 71% of their depth). HSE06's gaps of GaN and AlN are 8% too narrow, and the other hybrids' 5 to 16% too wide. Oxides' gaps may be further off.", "relaxation_energies": "Missed. 20 were too large by 0.17 eV on average (53% of the measured mean), as an offset and not a factor, and the other hybrids' were larger still. In GaN about 0.07 eV of that comes from how the measured ones are defined. Changes within a host were good to 28%, and those over 0.1 eV had the right sign in 96% of pairs. Ten phonon energies were 37% too low, largely as they leave out the ions beyond the cell.", "light": "Missed. All 16 energies were too low, by 0.45 eV on average (17%; DD-r²SCAN's missed by 12% and HISS's by 11%) and by up to 1.3 in ZnO, though changes over 0.2 eV within a host all had the right sign. Ten widths in GaN were within 11% on average, but their order was unreliable.", "cross_sections": "Missed badly. 30 of 44 got a value. The 16 that release under three times their relaxation energy were off by a median factor of 10, and by up to 10⁵. The other 14 were off by a median factor of about 6,000, and by up to 10¹⁰ or more, nearly all too low, as were all 7 at attractive centres.", "barriers": "Missed. The cross-sections' own had a value for only 11, which missed by 0.02 eV on average, or as much as their size. Of the 16 classical barriers on the curves, 8 were under 0.1 eV, and the rest were 0.12 to 2.3 eV. So a high barrier or a small cross-section here doesn't show that the real capture is slow."}, "known_error": "A random sample, of 69 levels of 25 defects, was repeated in HSE06 in a cell about twice as large, at one k-point. In gaps over 2 eV the levels moved by 0.3% of the gap on average, the relaxation energies by 1.5% of their mean and the barriers by 5% of theirs. In narrower gaps those were 1.3%, 7% and 27%, the last mostly in a few cases. Cross-sections typically moved under twofold, but at worst by over 10⁵ (in Ge). By the later, fuller set of those repeats, about one in nine distances between the minima, and one in seven Huang–Rhys factors, moved by 10% or more. Searching 26 crossings in all coordinates changed their barriers by about 20% of their mean, and lowered 5 by over 0.1 eV. In a small cell, VASP's HSE06 repeated 172 sums of the two relaxation energies to 0.3% of their mean in the wider gaps, and to 0.5% in the narrower. In one more it ended in another electronic state, and was 55% higher. A barrier that rests on an extended curve is rough. Searching 61 defects again, with three times the random moves, found a lower state at 7 of their 183 stable charges (4%).", "definitions": "Q is the mass-weighted distance along the straight line from the higher charge's minimum (x = 0) to the lower's (x = 1). A charge's relaxation energy is its energy at the other's structure above its own minimum. Its phonon energy is from the cell's curvature along Q about that minimum, and its Huang–Rhys factor counts the phonons in its relaxation. A barrier on the curves is the least classical energy at which the two states meet, with the carrier at its band's edge. Tunnelling or a crossing off the line can make a real activation energy far lower, and a repulsive centre's field adds to it. Marcus's is (released − λ)²/4λ, for the mean relaxation energy λ, where the two are within twofold. A capture is inverted if it releases more than the final charge's relaxation energy. Light's energies are vertical ones, between the level and that band's edge. They're given where they lie in the gap and both charges keep the carrier on the defect, and don't show that it glows. A width is at half height, for a Gaussian. It takes one vibration along the line for all those in the cell, and so is narrower than they would give wherever soft and stiff ones both take part. A cross-section is for direct capture by many phonons alone, into one final structure, and is the coefficient over √(3kT/m), with the density-of-states mass. It leaves out capture through excited or hydrogen-like states, other vibrations, Auger capture and light, so a real one can be far larger. The carrier is taken to be in its band, though many oxides trap holes by themselves. A host's atom between the sites, with an empty site beside it, has sometimes just swung aside by about 1 Å, with its bonds whole. A small v is a vacancy.", "notes_with_values_in_HSE06_unless_they_name_another_method": ["Some of these results are doubtful; see the notes after them."], "band_gap_eV": {"HSE06": 8.11, "DD-r²SCAN": 10.15, "HISS": 9.45, "r²SCAN": 7.15}, "level_above_valence_band_eV": {"HSE06": 6.9, "DD-r²SCAN": 8.11, "HISS": 7.72, "r²SCAN": 6.07}, "distance_between_the_minima_u½Å": {"HSE06": 2.1, "DD-r²SCAN": 2.3, "HISS": 2.27, "r²SCAN": 2.1}, "longest_move_of_an_atom_Å": {"HSE06": 0.2, "DD-r²SCAN": 0.24, "HISS": 0.22, "r²SCAN": 0.21}, "part_of_each_relaxation_energy_from_ions_beyond_the_cell_eV": 0.39, "states": [{"charge": 1, "net_spin_μB": 0, "structure_in_HSE06": "One F lies on a 4-fold site of O, with 3 Al at 1.92 to 2.18 Å and 1 Ga at 2.28 Å. One Ga lies on a 6-fold site of Al, with 5 O at 1.83 to 2.05 Å and 1 F at 2.28 Å. Those two atoms are 2.28 Å apart.", "relaxation_energy_eV": {"HSE06": 1.94, "DD-r²SCAN": 2.16, "HISS": 2.14, "r²SCAN": 1.91}, "phonon_energy_meV": {"HSE06": 58, "DD-r²SCAN": 57, "HISS": 57, "r²SCAN": 57}, "Huang_Rhys_factor": {"HSE06": 30.0, "DD-r²SCAN": 35.0, "HISS": 34.0, "r²SCAN": 30.0}}, {"charge": 0, "net_spin_μB": 1, "structure_in_HSE06": "One F lies 0.34 Å from a 4-fold site of O, with 3 Al at 1.84 to 2.16 Å. One Ga lies on a 6-fold site of Al, with 5 O at 1.89 to 2.29 Å. Those two atoms are 2.49 Å apart.", "relaxation_is_a_rough_one_from_an_extended_curve_in": "HSE06, DD-r²SCAN, HISS and r²SCAN", "relaxation_energy_eV": {"HSE06": 1.57, "DD-r²SCAN": 1.97, "HISS": 1.99, "r²SCAN": 1.69}, "phonon_energy_meV": {"HSE06": 52, "DD-r²SCAN": 52, "HISS": 53, "r²SCAN": 51}, "Huang_Rhys_factor": {"HSE06": 26.0, "DD-r²SCAN": 34.0, "HISS": 34.0, "r²SCAN": 29.0}}], "electron_capture": {"reaction": "F_O–Ga_Al(+1) + e⁻ → F_O–Ga_Al(0)", "centre": "attractive", "energy_released_eV": {"HSE06": 1.21, "DD-r²SCAN": 2.04, "HISS": 1.72, "r²SCAN": 1.08}, "barrier_rests_on_an_extended_curve_in": "HSE06, DD-r²SCAN, HISS and r²SCAN", "barrier_on_the_curves_eV": {"HSE06": 0.03, "DD-r²SCAN": 0.0, "HISS": 0.01, "r²SCAN": 0.06}, "Marcus's_barrier_eV": {"HSE06": 0.04, "DD-r²SCAN": 0.0, "HISS": 0.01, "r²SCAN": 0.07}, "absorbed_light_that_frees_the_carrier_eV": {"HSE06": 3.15, "DD-r²SCAN": 4.21, "HISS": 3.87, "r²SCAN": 2.99}, "doubts_on_the_cross_section": "A value over 1.1e-13 cm² passes what s-wave scattering allows at 300 K, so it only shows that the capture is very fast.", "direct_multiphonon_cross_section_at_300_K_cm²": {"HSE06": 1.8e-12, "DD-r²SCAN": 3.8e-12, "HISS": 2.6e-12, "r²SCAN": 5.3e-13}, "its_range_among_the_hybrids_in_decades": 0.3, "in_HSE06": {"coupling_eV_per_u½Å": 0.28, "coupling_taken_at": "F_O–Ga_Al(0)", "Sommerfeld_factor_at_300_K": 10.0, "coefficient_at_300_K_cm³_per_s": 3.3e-05, "cross_section_cm²": {"150 K": 3.5e-12, "450 K": 1.2e-12}, "its_activation_energy_near_300_K_eV": -0.03}}, "hole_capture": {"reaction": "F_O–Ga_Al(0) + h⁺ → F_O–Ga_Al(+1)", "centre": "neutral", "energy_released_eV": {"HSE06": 6.9, "DD-r²SCAN": 8.11, "HISS": 7.72, "r²SCAN": 6.07}, "barrier_on_the_curves_eV": {"HSE06": "over 2.5", "DD-r²SCAN": "over 2.5", "HISS": "over 2.5", "r²SCAN": "over 2.5"}, "Marcus's_barrier_eV": {"HSE06": "over 2.5", "DD-r²SCAN": "over 2.5", "HISS": "over 2.5", "r²SCAN": "over 2.5"}, "emitted_light_eV": {"HSE06": 4.96, "DD-r²SCAN": 5.94, "HISS": 5.58, "r²SCAN": 4.16}, "its_width_at_0_K_eV": {"HSE06": 0.81, "DD-r²SCAN": 0.84, "HISS": 0.84, "r²SCAN": 0.81}, "doubts_on_the_cross_section": "In HSE06 the capture releases over three times its relaxation energy, where one vibration gives far too little, and other routes usually take over. The coupling along the line is very weak, as it is where symmetry forbids it, so other vibrations, or a band just past the edge, may carry the capture.", "direct_multiphonon_cross_section_at_300_K_cm²": {"HSE06": "under 1e-24", "DD-r²SCAN": "under 1e-24", "HISS": "under 1e-24", "r²SCAN": "under 1e-24"}, "in_HSE06": {"coupling_eV_per_u½Å": 0.0029, "coupling_taken_at": "F_O–Ga_Al(0)", "Sommerfeld_factor_at_300_K": 1.0}}, "agreement_between_methods": {"the_level_lies": {"in the gap's upper half": "HSE06, DD-r²SCAN, HISS and r²SCAN"}, "the_lower_barrier_on_the_curves_is": {"the electron's": "HSE06, DD-r²SCAN, HISS and r²SCAN"}, "the_electron's_capture_is": {"not inverted": "HSE06, HISS and r²SCAN", "inverted": "DD-r²SCAN"}, "the_hole's_capture_is": {"inverted": "HSE06, DD-r²SCAN, HISS and r²SCAN"}, "range_of_λ_among_the_hybrids_as_percent_of_its_mean": 16}, "atoms_in_HSE06": {"orbital_that_takes_the_carrier": "By Löwdin's projections at x = 0.5 and one k-point, which can make like atoms differ, it has 43% on Ga1 (mostly s), 8% on O3 (mostly p), 7% on O2 (mostly p), 6% on O4 (mostly p) and 5% on O5 (mostly p), and 4% on the half of the atoms that is furthest from the defect.", "bonds_and_near_distances_that_change_most_Å_from_+1_to_0": ["O4–Ga1 2.025 → 2.264", "O5–Ga1 2.050 → 2.289", "O2–Al4 1.987 → 1.871", "Al5–O3 1.982 → 1.878", "O3–Ga1 1.884 → 1.975", "O2–Ga1 1.874 → 1.962"], "columns": "atom | place at x = 0, in Å from the defect's middle | move to x = 1, in Å | moments at x = 0 and 1, in μB | Bader charges likewise", "nearest_atoms": ["F1 | 0.85 0.00 -0.75 | 0.11 -0.05 -0.16 | 0.00 0.06 | -0.93 -0.96", "Ga1 | -0.85 0.00 0.75 | 0.07 -0.01 0.11 | 0.00 0.40 | 2.03 1.47", "O1 | -2.53 -0.10 1.48 | -0.03 -0.01 0.01 | 0.00 0.04 | -1.60 -1.62", "O2 | 0.01 1.52 1.44 | 0.02 0.14 0.07 | 0.00 0.10 | -1.60 -1.64", "O3 | 0.20 -1.40 1.44 | 0.06 -0.14 0.09 | 0.00 0.11 | -1.60 -1.65", "Al1 | 1.69 1.47 -1.64 | 0.00 -0.01 -0.01 | 0.00 0.01 | 2.59 2.59", "Al2 | 1.70 -1.46 0.20 | -0.03 0.01 0.01 | 0.00 0.02 | 2.59 2.59", "O4 | -1.47 -1.23 -0.73 | -0.09 -0.06 -0.10 | 0.00 0.07 | -1.64 -1.69", "O5 | -1.45 1.26 -0.75 | -0.05 0.08 -0.09 | 0.00 0.06 | -1.65 -1.69", "Al3 | -0.85 0.02 -2.11 | -0.02 0.00 0.06 | 0.00 0.02 | 2.59 2.59", "Al4 | -0.76 2.77 2.78 | 0.01 0.02 0.01 | 0.00 0.01 | 2.59 2.59", "Al5 | 1.62 -1.37 2.82 | -0.01 -0.03 0.01 | 0.00 0.01 | 2.59 2.58"]}, "curves_in_HSE06": {"columns": "x | Q in u½Å | the cell's energy in eV above its own minimum, of F_O–Ga_Al(+1) | of F_O–Ga_Al(0). Brackets mark a point that the curve leaves out, as one charge's electrons are changing their state there or before it, and a dash one that wasn't obtained.", "points": ["-1.12 | -2.35 | 2.625 | (3.890)", "-0.84 | -1.77 | 1.420 | (2.692)", "-0.57 | -1.20 | 0.617 | (1.882)", "-0.29 | -0.61 | 0.154 | (1.376)", "0.00 | 0.00 | 0.000 | (1.033)", "0.25 | 0.53 | 0.106 | 0.699", "0.50 | 1.05 | 0.410 | 0.341", "0.75 | 1.58 | 0.894 | 0.088", "1.00 | 2.10 | 1.542 | 0.000", "1.32 | 2.77 | 2.577 | 0.144", "1.65 | 3.46 | 3.888 | 0.598", "1.99 | 4.19 | 5.495 | 1.395", "2.36 | 4.96 | 7.447 | 2.593"]}, "host_crystal": {"primitive_cell_Å": ["-4.7596 0.0000 0.0000", "2.3798 -4.1219 0.0000", "-2.3798 1.3740 4.3321"], "supercell_matrix": [[-2, -3, -1], [0, 2, -1], [3, 0, -1]], "nearest_image_Å": 12.7, "means_over_directions_in_r²SCAN": {"optical_permittivity": 3.1, "static_permittivity": 10.1, "mean_longitudinal_optical_phonon_meV": 108}, "masses_of_one_band_and_valley_in_HSE06": {"electron": {"density_of_states": 0.38, "harmonic_mean": 0.38}, "hole": {"density_of_states": 2.1, "harmonic_mean": 0.9}}}, "notes_on_the_results": {"notes_with_values_in_HSE06_unless_they_name_another_method": ["This F_O–Ga_Al(0) lies 0.10 eV above the lowest that was found at that charge, and so is metastable. The level between the two charges' lowest states is at 6.80 eV from the valence band's edge.", "F_O–Ga_Al(0) is never the lowest charge (a negative U), by at least 0.25 eV: +1 and -1 are equal at 6.55 eV from the valence band's edge."]}, "run_times": ["HSE06 relaxation and search for lower electronic states in our DFT code, 4 runs (190 atoms): 19 to 30 s each on one H100.", "HSE06 in our DFT code: both charges' relaxations, the points of both curves, and the searches for lower electronic states (190 atoms): 167 s on one H100.", "HSE06 relaxation of the perfect supercell, and band edges in the primitive cell, in our DFT code (190 atoms): 22 s on one H200.", "HSE06 electron–phonon couplings with the band edges in our DFT code (190 atoms): 104 s on one H100.", "DD-r²SCAN in our DFT code: both charges' relaxations, the points of both curves, and the searches for lower electronic states (190 atoms): 220 s on one H100.", "DD-r²SCAN relaxation of the perfect supercell, and band edges in the primitive cell, in our DFT code (190 atoms): 15 s on one H100.", "HISS in our DFT code: both charges' relaxations, the points of both curves, and the searches for lower electronic states (190 atoms): 240 s on one H100.", "HISS relaxation of the perfect supercell, and band edges in the primitive cell, in our DFT code (190 atoms): 28 s on one H200.", "r²SCAN in our DFT code: both charges' relaxations, the points of both curves, and the searches for lower electronic states (190 atoms): 819 s on 32 vCPUs (AMD EPYC 9755).", "r²SCAN relaxation of the perfect supercell, and band edges in the primitive cell, in our DFT code (190 atoms): 20 s on 32 vCPUs (Intel Xeon)."]}